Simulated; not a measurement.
{"formula": "Ca3InBi2N", "space_group": "Immm", "property": "plasma frequency and Fermi velocity", "method": {"name": "r²SCAN+rVV10", "program": "The DFT code and BoltzTraP2 26.3.1", "known_error": "In our tests on 28 metals, its plasma frequencies missed the measured ones by 13% in the median and were mostly too high, most of all in the magnets Fe and FeSn, at 1.7 and 2.6 times the measured."}, "notes": ["BoltzTraP2 interpolated the bands from 503 irreducible k-points. The sums over the Fermi surface are at 300 K, without spin–orbit coupling. The plasma frequency is Drude's, unscreened. All electrons are taken to have one mean free path λ, which isn't calculated. Correlations that make electrons heavier are left out."], "structure": {"cell": {"a": 4.662, "b": 4.759, "c": 16.047}, "sites": [["Ca", "2a", 0, 0, 0], ["Ca", "4j", 0.5, 0, 0.3469], ["In", "2c", 0.5, 0.5, 0], ["Bi", "4j", 0.5, 0, 0.1421], ["N", "2d", 0.5, 0, 0.5]], "relaxed_in": "r²SCAN+rVV10", "starting_structure": "a calculated one from the Alexandria database"}, "values": {"plasma_frequency_eV": 1.51, "rms_fermi_velocity_1e5_m_per_s": 4.78, "resistivity_times_mean_free_path_1e-16_ohm_m2": 109, "lowest_plasma_frequency_eV": 1.24, "highest_plasma_frequency_eV": 1.71, "resistivity_times_mean_free_path_along_best_axis_1e-16_ohm_m2": 87.5, "resistivity_times_mean_free_path_along_worst_axis_1e-16_ohm_m2": 157}, "ground_state": {"method": "r²SCAN+rVV10", "program": "dft", "energy_above_hull_meV_per_atom": 39, "magnetic_order": "none"}, "notes_on_the_results": {"notes": ["The plasma frequency is 1.71 eV along c, 1.53 along a and 1.24 along b, with a root mean square of 1.51. On their own k-mesh, these sums have 0.097 states per eV and atom at the Fermi level.", "The resistivity times λ is 87.5 × 10⁻¹⁶ Ω m² along c, 103 along a and 157 along b, with a harmonic mean of 109."]}, "run_times": {"this_property": ["r²SCAN+rVV10 single point with band energies (7 atoms, 243 k-points, bands at 73 k-points): 16 s on 4 vCPUs (AMD EPYC).", "r²SCAN+rVV10 single point with band energies, 4 runs (7 atoms, 243 k-points): from 7 s (bands at 192 k-points) to 14 s (bands at 503 k-points) on 16 vCPUs (AMD EPYC), summing to 45 s.", "BoltzTraP2, band interpolation and Boltzmann transport, 3 runs (7 atoms, 5 bands): from 4 s (73 irreducible k-points) to 6 s (503 irreducible k-points) on 4 vCPUs (AMD EPYC), summing to 15 s.", "Together these used 14 vCPU-minutes."]}}